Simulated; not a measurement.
{"formula": "SrSbAs", "space_group": "P2_1/m", "property": "Mössbauer parameters", "of": {"nucleus": "121Sb"}, "method": {"name": "r²SCAN+rVV10", "program": "dft", "known_error": "These runs use's own PAW data, which differ from the ground state's."}, "notes": ["The parameters are for atoms at rest. Velocities are for the γ ray of 37.13 keV. The coupling is eQVzz, for the ground level's tabulated quadrupole moment Q of −543 mb (Stone, IAEA, INDC(NDS)-0833, 2021).", "Spin–orbit coupling is left out, which can move the gradients at and beside Sb. In our tests it moved some heavy elements' by next to nothing, and Bi's in Bi₂Se₃ by over half."], "structure": {"cell": {"a": 4.551, "b": 4.472, "c": 8.988, "beta": 92.85}, "sites": [["Sr", "2e", 0.2401, 0.25, 0.3316], ["Sb", "2e", 0.2887, 0.25, 0.9614], ["As", "2e", 0.2621, 0.25, 0.6758]], "relaxed_in": "r²SCAN+rVV10", "starting_structure": "a calculated one from the Alexandria database"}, "values": {"sites": {"Sb": {"isomer_shift_mm_per_s": -1.84, "quadrupole_coupling_mm_per_s": 4.93, "Vzz_1e21_V_per_m2": -11.2, "asymmetry": 0.11, "Vzz_axis": "at 45° to its shortest bond (to As)"}}}, "ground_state": {"method": "r²SCAN+rVV10", "program": "dft", "energy_above_hull_meV_per_atom": 18, "magnetic_order": "none"}, "notes_on_the_results": {"notes": ["By Löwdin's projections in the DFT code, Sb's valence shell holds 1.67 s and 3.14 p electrons, of which the p orbital along the axis of Vzz holds 1.12 electrons, and the two across it 1.01 each on average. These counts move charge from anions to cations, so they compare only between sites with like neighbours, and to about 0.03 electron. In our tests an imbalance of under 0.2 electron followed the gradient poorly. In a few test crystals an s electron was worth about −19 mm/s of shift, and a p electron +1.", "The isomer shift is against InSb, from the density at the nucleus by a straight line that is fitted to the measured shifts of 16 sites. How well it ranks similar crystals hasn't been tested.", "The remaining notes are on the crystal's structure and ground state.", "The crystal lies 18 meV per atom above another structure of this formula, one from Alexandria in space group P2_1/m too but with its atoms arranged differently."]}, "run_times": {"this_property": ["r²SCAN+rVV10 single point with electric field gradients (6 atoms, 2,352 k-points): 24 s on 16 vCPUs (Intel Xeon).", "r²SCAN+rVV10 single point with electric field gradients on a coarser k-mesh as a check (6 atoms, 1,000 k-points): 85 s on 4 vCPUs (Intel Xeon).", "r²SCAN+rVV10 single point (6 atoms, 216 k-points): 18 s on 4 vCPUs (AMD EPYC).", "Together these used 13 vCPU-minutes."]}}